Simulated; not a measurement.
{"formula": "La2NiO4", "space_group": "I4/mmm", "property": "phonon spectrum", "method": {"name": "harmonic phonons by finite displacements in r²SCAN+U", "program": "Our DFT code for the forces and phonopy 4.13 for the interpolation, with our own scripts for the force constants and sums", "known_error": "In our tests of r²SCAN, 11 of 136 crystals with a measured structure had an imaginary mode, and in 7 crystals whose lowest mode was at 20i to 73i cm⁻¹, VASP's lay within 9 cm⁻¹ of it."}, "notes": ["The force constants are from frozen waves at 8 distinct wavevectors, on a superlattice that is at least 10 Å across.", "Its magnetic state has less symmetry than its space group, as has any distortion that comes with it, which can split modes, and where it makes two kinds of one named point, the softer is listed.", "The LO–TO splitting is from Born charges and ε∞ found by perturbation theory in our DFT code with PBEsol+U, on the crystal as relaxed in PBEsol+U, with a U of 6.2 eV on Ni, so the longitudinal modes and the highest frequency are less sure than the rest.", "The optical frequencies at Γ are without the shift of the longitudinal modes.", "The zone's boundary is listed only where a wave doubles the cell.", "The dispersion's lines are in the reciprocal axes of the conventional cell, and run from Γ up to the wave that doubles the primitive cell. A point with * is interpolated, which is least sure for the lowest branches, and can make a real mode imaginary. At ζ = 0 the longitudinal modes have their shift for that direction. The moments make some equivalent directions unlike. Each line is only one of those, and its indices don't say which.", "A negative frequency is an imaginary one.", "Wavevectors q are in the reciprocal axes of the conventional cell.", "The remaining notes are on the crystal's structure and ground state.", "A measured crystal that otherwise matches it is reported with a distortion to a lower symmetry, which the calculated one lacks.", "A real form can lie above another if it is made at high pressure or temperature. DFT can also misrank two forms, as r²SCAN puts rutile above anatase, and hcp Co above bcc.", "In our tests on oxides of divalent Mn or Ni, the gap in r²SCAN with a U was mostly too narrow, by up to 1.8 eV.", "r²SCAN+U can choose the wrong magnetic order, or give one to a crystal that really has none."], "caution": "Some of these results are doubtful; see the notes after them.", "values": {"has_imaginary_modes": true, "most_imaginary_frequency_cm-1": -100, "most_imaginary_at": "q = (1/2, 1/2, 0)", "highest_frequency_cm-1": 725, "optical_frequencies_at_gamma_cm-1": [69, 69, 104, 104, 148, 209, 210, 226, 226, 235, 246, 258, 337, 337, 434, 501, 670, 670], "highest_longitudinal_frequency_at_gamma_cm-1": 699, "frequencies_at_zone_boundary_cm-1": {"q = (1/2, 1/2, 0)": [-100, 65, 76, 103, 123, 131, 134, 162, 166, 180, 209, 284, 292, 325, 355, 363, 368, 409, 490, 557, 725], "q = (0, 0, 1)": [59, 59, 69, 69, 132, 137, 137, 140, 140, 159, 169, 255, 255, 256, 336, 336, 413, 474, 585, 670, 671], "q = (1/2, 0, 1/2)": [65, 68, 74, 92, 117, 151, 164, 178, 195, 212, 247, 261, 287, 311, 321, 357, 374, 448, 487, 666, 670]}, "dispersion_cm-1": {"(ζ, 0, 0)": {"ζ = 0": [0, 0, 0, 69, 69, 104, 148, 209, 210, 222, 226, 226, 235, 246, 258, 337, 434, 450, 501, 670, 699], "ζ = 1/4*": [51, 66, 69, 84, 120, 126, 130, 193, 197, 227, 230, 248, 254, 278, 306, 328, 393, 473, 483, 669, 687], "ζ = 1/2*": [57, 69, 74, 88, 131, 153, 162, 168, 197, 214, 255, 260, 284, 311, 317, 363, 367, 450, 486, 666, 670], "ζ = 3/4*": [67, 68, 73, 86, 115, 149, 151, 154, 167, 176, 231, 262, 265, 284, 325, 351, 408, 442, 517, 669, 684], "ζ = 1": [59, 59, 69, 69, 132, 137, 137, 140, 140, 159, 169, 255, 255, 256, 336, 336, 413, 474, 585, 670, 671]}, "(ζ, ζ, 0)": {"ζ = 0": [0, 0, 0, 69, 69, 104, 148, 209, 210, 222, 226, 226, 235, 246, 258, 337, 434, 450, 501, 670, 699], "ζ = 1/8*": [48, 57, 71, 77, 78, 110, 143, 204, 211, 213, 223, 235, 256, 265, 278, 326, 410, 470, 491, 655, 706], "ζ = 1/4*": [70, 80, 82, 90, 111, 132, 137, 182, 191, 205, 233, 275, 282, 297, 303, 311, 384, 464, 485, 618, 718], "ζ = 3/8*": [-42, 67, 79, 109, 113, 128, 165, 169, 170, 183, 207, 285, 290, 319, 337, 344, 371, 427, 489, 576, 724], "ζ = 1/2": [-100, 65, 76, 103, 123, 131, 134, 162, 166, 180, 209, 284, 292, 325, 355, 363, 368, 409, 490, 557, 725]}, "(0, 0, ζ)": {"ζ = 0": [0, 0, 0, 69, 69, 104, 104, 148, 209, 210, 226, 226, 235, 258, 337, 337, 434, 460, 574, 670, 670], "ζ = 1/4*": [21, 21, 42, 69, 69, 106, 106, 147, 197, 198, 230, 235, 235, 258, 337, 337, 431, 463, 575, 670, 670], "ζ = 1/2*": [40, 40, 70, 70, 83, 112, 112, 145, 178, 178, 215, 246, 246, 257, 337, 337, 423, 468, 579, 670, 671], "ζ = 3/4*": [53, 53, 70, 70, 118, 123, 123, 146, 158, 158, 192, 252, 253, 256, 336, 336, 416, 473, 583, 670, 671], "ζ = 1": [59, 59, 69, 69, 132, 137, 137, 140, 140, 159, 169, 255, 255, 256, 336, 336, 413, 474, 585, 670, 671]}}, "density_of_states": {"bin_width_cm-1": 40, "percent_of_modes": [1, 9, 11, 11, 11, 6, 9, 8, 8, 4, 3, 3, 4, 0, 1, 2, 2, 3, 1], "percent_imaginary": 1.3}, "mean_frequency_cm-1": null, "zero_point_energy_meV_per_atom": null, "vibrational_entropy_J_per_K_mol_atoms": null, "isochoric_heat_capacity_J_per_K_mol_atoms": null}, "structure": {"cell": {"a": 3.887, "c": 12.508}, "sites": [["La", "4e", 0, 0, 0.3637], ["Ni", "2a", 0, 0, 0], ["O", "4c", 0, 0.5, 0], ["O", "4e", 0, 0, 0.1775]], "relaxed_in": "r²SCAN+U (U = 2.4 eV on Ni)", "starting_structure": "a calculated one from the Materials Project"}, "ground_state": {"method": "r²SCAN+U", "program": "our DFT code", "energy_above_hull_meV_per_atom": 16, "magnetic_order": "antiferromagnetic"}, "notes_on_the_results": {"notes": ["There are imaginary modes at 3 of the 8 wavevectors that were calculated. The lowest calculated mode is 100i cm⁻¹ at q = (1/2, 1/2, 0). It has 83% of its kinetic energy on O and 17% on La, and moves the atoms mostly perpendicular to c. O moves furthest. So the crystal would distort at 0 K, unless zero-point motion prevents it. Heat can make such a structure stable, which harmonic phonons can't show.", "The sums over the modes don't count as values, since they need every mode to be real. With every imaginary mode, which is 1.3% of all, taken as a real one of the same size, the sums over the zone give a mean frequency of 269 cm⁻¹, a zero-point energy of 50.0 meV per atom, and at 298 K an entropy of 26.6 and a heat capacity of 21.1 J/(K·mol of atoms).", "The forces are those of its calculated antiferromagnetic order at 0 K.", "The remaining notes are on the crystal's structure and ground state.", "Another structure of this formula, a measured one (COD 1006044) in space group Cmce, lies 6 meV per atom below the crystal."]}, "run_times": {"this_property": ["Our DFT code, r²SCAN+U single point (14 atoms, 128 k-points, spin-polarised): 33 s on 4 vCPUs (AMD EPYC).", "Our DFT code, r²SCAN+U single point, 51 runs (spin-polarised): from 13 s (14 atoms, 128 k-points) to 1.9 min (28 atoms, 64 k-points) on 16 vCPUs (AMD EPYC), summing to 30 min.", "Our DFT code, PBEsol+U single point, 2 runs (14 atoms, spin-polarised): 12 s (75 k-points) and 24 s (200 k-points) on 4 vCPUs (AMD EPYC).", "Our DFT code, PBEsol+U relaxation (14 atoms, 75 k-points, spin-polarised, 6 steps): 9 s on 16 vCPUs (AMD EPYC).", "Our DFT code, PBEsol+U single point with band energies (14 atoms, 200 k-points, bands at 63 k-points, spin-polarised): 9 s on 16 vCPUs (AMD EPYC).", "Our DFT code, PBEsol+U single point with band energies (14 atoms, 200 k-points, bands at 8 k-points, spin-polarised): 23 s on 4 vCPUs (AMD EPYC).", "Our DFT code, PBEsol+U DFPT permittivity and Born charges with their ground state (14 atoms, 96 k-points, spin-polarised): 2.2 min on 16 vCPUs (AMD EPYC).", "phonopy, phonon spectrum and thermal properties from given force constants (7 atoms): 2 s on 4 vCPUs (AMD EPYC).", "phonopy, phonon density of states from given force constants (7 atoms): 1 s on 4 vCPUs (AMD EPYC).", "phonopy, phonon dispersion from given force constants (7 atoms): 2 s on 4 vCPUs (AMD EPYC).", "Together these used 8.7 vCPU-hours."]}}